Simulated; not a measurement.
{"formula": "Bi2Ge2S5", "space_group": "P-3m1", "property": "lattice thermal conductivity", "of": {"temperature_K": 300}, "method": {"name": "harmonic phonons by finite displacements in r²SCAN+rVV10", "program": "Our DFT code for the forces and phonopy 4.13 for the interpolation, with our own scripts for the force constants and sums", "known_error": "In our tests of r²SCAN, 11 of 136 crystals with a measured structure had an imaginary mode, and in 7 crystals whose lowest mode was at 20i to 73i cm⁻¹, VASP's lay within 9 cm⁻¹ of it."}, "notes": ["The vibrations are calculated without spin–orbit coupling, which can shift them with such heavy atoms.", "The remaining notes are on the crystal's structure and ground state.", "The ground state's two gaps alone don't show whether spin–orbit coupling has inverted the bands.", "Without spin–orbit coupling, the gap in r²SCAN+rVV10 of a compound of Pb, Bi or Po can be far wider than the real one, as it is in PbTe and Bi₂Te₃.", "With spin–orbit coupling a gap in r²SCAN+rVV10 is usually too narrow, unless the bands are inverted, so it needn't be nearer the real one than the gap without."], "caution": "Some of these results are doubtful; see the notes after them.", "structure": {"cell": {"a": 3.925, "c": 15.657}, "sites": [["Bi", "2c", 0, 0, 0.3154], ["Ge", "2d", "1/3", "2/3", 0.0971], ["S", "1a", 0, 0, 0], ["S", "2d", "1/3", "2/3", 0.4099], ["S", "2d", "1/3", "2/3", 0.8074]], "relaxed_in": "r²SCAN+rVV10", "starting_structure": "a calculated one, made by putting other elements into a structure from the Materials Project or the Crystallography Open Database and relaxing it with the learned potential PET-OMat"}, "values": {"conductivity_W_per_m_K": null}, "ground_state": {"method": "r²SCAN+rVV10", "program": "our DFT code", "energy_above_hull_meV_per_atom": 85, "magnetic_order": "none"}, "notes_on_the_results": {"notes": ["No conductivity was calculated, since the Boltzmann equation needs every phonon to be real.", "There are imaginary modes at 4 of the 4 wavevectors that were calculated. The lowest calculated mode is 99i cm⁻¹ at L. It has 54% of its kinetic energy on Ge and 45% on S. S moves furthest. So the crystal would distort at 0 K, unless zero-point motion prevents it. Heat can make such a structure stable, which harmonic phonons can't show."]}, "run_times": {"this_property": ["Our DFT code, r²SCAN+rVV10 single point (9 atoms, 288 k-points): 16 s on 4 vCPUs (AMD EPYC).", "Our DFT code, r²SCAN+rVV10 single point, 36 runs: from 15 s (9 atoms, 288 k-points) to 47 s (18 atoms, 144 k-points) on 16 vCPUs (AMD EPYC), summing to 18 min.", "Our DFT code, r²SCAN DFPT permittivity and Born charges with their ground state (9 atoms, 225 k-points, 1,152-point k-mesh for the density and further k-points of its own for the field's response): 44 s on 16 vCPUs (AMD EPYC).", "phonopy, phonon spectrum and thermal properties from given force constants (9 atoms): 2 s on 4 vCPUs (AMD EPYC).", "phonopy, phonon density of states from given force constants (9 atoms): 2 s on 4 vCPUs (AMD EPYC).", "Together these used 5.0 vCPU-hours."]}}